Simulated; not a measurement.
{"formula": "KCo4(PO4)3", "space_group": "Pnnm", "property": "orbital make-up of the electronic states", "method": {"name": "r²SCAN+U (U = 2.3 eV on Co), with Löwdin's projections of the states", "program": "our DFT code", "known_error": "In our tests on eleven compounds of Cr to Ni, VASP's U, which acts on other orbitals than our DFT code's, gave the d states 1 to 9 points more of the valence edge, in one made the lowest empty state another band's, and moved the d states' centre up by up to 0.4 eV and the anion's p down by up to 0.6 in the five where those were compared, while another choice of orbitals often changes a share by 10 to 60% of itself."}, "notes": ["Our DFT code projects the states on free atoms' orbitals, made orthogonal by Löwdin's method, and our own script averages over energy, so counts and shares are approximate.", "A shell's centre is the mean energy of the middle 80% of its filled states, over all its element's atoms, and its marks are the means around their 10% and 90% points. Its count includes its share of the bonds, so a formally empty shell has one too.", "What a shell has below the lowest energy that is counted, as in the 2s bands of N, O and F, is left out, so its count can be short.", "Energies are from the valence-band top, and states are counted down to −12 eV, or −17 for K 3p. A shell may have gaps between its marks, so its centre is a mean and needn't be a level. Weight in a distant band can pull a mark far out, and the centre too.", "The U lowers the filled states of the shell that it acts on and raises the empty ones, so these figures depend on its size.", "The shares of the highest filled and the lowest empty state are means over any states that are degenerate with them. Those within 0.3 eV can differ, since a flatter band nearby can outweigh that state.", "The rest of the states lies in shells that aren't named, such as most elements' outer s, or in no orbital, as between the atoms. Most metals' empty p shells aren't projected on, so their neighbours' counts and shares take in part of that weight.", "The remaining notes are on the crystal's structure and ground state.", "In our tests on oxides, the gap in r²SCAN with a U missed measured ones by 0.5 eV on average, and was about as often too wide as too narrow.", "r²SCAN+U can choose the wrong magnetic order, or give one to a crystal that really has none."], "caution": "The crystal's structure or ground state is in some doubt; see the notes after the results.", "values": {"filled_shells": {"K 3p": {"electrons_per_atom": 6.0, "centre_eV": -12.02, "lower_mark_eV": -12.1, "upper_mark_eV": -11.9}, "Co 3d": {"electrons_per_atom": 7.2, "centre_eV": -2.71, "lower_mark_eV": -5.6, "upper_mark_eV": -0.6}, "P 3p": {"electrons_per_atom": 1.0, "centre_eV": -6.03, "lower_mark_eV": -7.2, "upper_mark_eV": -3.0}, "O 2p": {"electrons_per_atom": 5.1, "centre_eV": -3.85, "lower_mark_eV": -7.3, "upper_mark_eV": -1.2}}, "shares_within_0.3_eV_of_the_valence_band_top_percent": {"Co 3d": 67, "O 2p": 31, "the rest": 1}, "shares_within_0.3_eV_of_the_conduction_band_bottom_percent": {"Co 3d": 95, "O 2p": 3, "the rest": 2}, "shares_of_the_highest_filled_state_percent": {"Co 3d": 64, "O 2p": 35, "the rest": 1}, "shares_of_the_lowest_empty_state_percent": {"Co 3d": 96, "O 2p": 2, "the rest": 2}, "other_spins_edge_below_the_valence_band_top_eV": 0.28, "other_spins_edge_above_the_conduction_band_bottom_eV": 0.5, "top_and_bottom_have_opposite_spins": true}, "structure": {"cell": {"a": 9.638, "b": 16.551, "c": 6.16}, "sites": [["K", "4g", 0.2001, 0.0362, 0], ["Co", "4g", 0.0395, 0.5902, 0], ["Co", "4g", 0.481, 0.6407, 0], ["Co", "8h", 0.2509, 0.7974, 0.249], ["P", "4g", 0.0429, 0.2199, 0], ["P", "4g", 0.2924, 0.4626, 0], ["P", "4g", 0.456, 0.1665, 0], ["O", "4g", 0.106, 0.3079, 0], ["O", "4g", 0.1164, 0.7748, 0], ["O", "4g", 0.1339, 0.4776, 0], ["O", "4g", 0.3604, 0.5448, 0], ["O", "4g", 0.3838, 0.8238, 0], ["O", "4g", 0.3881, 0.2542, 0], ["O", "8h", 0.0924, 0.6223, 0.2978], ["O", "8h", 0.1004, 0.1813, 0.2071], ["O", "8h", 0.163, 0.9114, 0.3003]], "relaxed_in": "r²SCAN+U (U = 2.3 eV on Co)", "starting_structure": "a calculated one from the Materials Project"}, "ground_state": {"method": "r²SCAN+U", "program": "our DFT code", "energy_above_hull_meV_per_atom": 2, "magnetic_order": "ferrimagnetic", "kind_of_order_is_decided_in_this_method": false}, "notes_on_the_results": {"notes": ["The highest energy at which K 3p holds most of the states is −11.93 eV, and the next band begins 2.20 eV above that.", "The remaining notes are on the crystal's structure and ground state.", "The magnetic order is undecided, since the lowest states are too close to rank with confidence.", "The electrons with a U may settle in several states, and this is the lowest that a search found in this cell."]}, "run_times": {"this_property": ["Our DFT code, r²SCAN+U single point with density of states (80 atoms, 36 k-points, 216-point k-mesh for the density of states, spin-polarised): 18 min on 16 vCPUs (Intel Xeon)."]}}